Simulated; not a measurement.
{"formula": "AgBO2", "space_group": "Cc", "property": "large polarons", "method": {"name": "r²SCAN, by Fröhlich's model and Feynman's solution of it, from the band masses, the Born charges and the vibrations at Γ", "program": "dft", "known_error": "In our tests on six simple semiconductors and halides, the electrons' coupling lay within 20% of the value that follows from measurements in five (listed by Devreese, arXiv:cond-mat/0004497) and was half of it in CuCl (whose measured phonon we took from memory), and holes, edges of d or f bands and compounds of Pb, Bi or Po weren't tested."}, "notes": ["Masses are in electron masses, at the polar phonons' energy from each band edge, and α is the Fröhlich coupling. The model leaves out short-range forces, which can trap a carrier whatever its α.", "Here k is in the reciprocal vectors of the cell that is given.", "The remaining notes are on the crystal's structure and ground state.", "r²SCAN puts Cu's and Ag's filled d levels too high, so such a compound's gap is typically 0.8 to 1.5 eV too narrow, and can close."], "caution": "The crystal's structure or ground state is in some doubt; see the notes after the results.", "values": {"electron_frohlich_coupling": 2.73, "electron_polaron_binding_meV": 107, "electron_polaron_mass_m_e": 1.5, "hole_frohlich_coupling": 3.22, "hole_polaron_binding_meV": 137, "hole_polaron_mass_m_e": 2.9, "mean_longitudinal_polar_phonon_meV": 38}, "structure": {"cell": {"a": 4.263, "b": 12.31, "c": 4.413, "beta": 99.51}, "sites": [["Ag", "4a", 0, 0.2405, 0], ["B", "4a", 0.1445, 0.0493, 0.6115], ["O", "4a", 0.0832, 0.0366, 0.2938], ["O", "4a", 0.2612, 0.1445, 0.7315]], "relaxed_in": "r²SCAN", "starting_structure": "a calculated one from the Open Quantum Materials Database"}, "ground_state": {"method": "r²SCAN", "program": "dft", "energy_above_hull_meV_per_atom": 63, "magnetic_order": "none"}, "notes_on_the_results": {"notes": ["ε∞ is 3.30 and ε₀ is 5.79, and 1/ε∞ − 1/ε₀, as a mean over directions, is 0.128. The longitudinal polar modes that screen most lie between 10 and 179 meV. One mean stands for them only roughly.", "Electrons, at Γ: the conductivity mass is 0.85, and α uses ⟨√m⟩² = 0.87. Summed over the polar modes, α is 2.73, and with a mean phonon of 38 meV the length √(ħ/2mω) is 10.8 Å. The polaron is bound by 107 meV, and its mass is 1.5.", "Holes, at the zone-boundary point k = (0, 1, 0): the conductivity mass is 1.1, and α uses ⟨√m⟩² = 1.3. Summed over the polar modes, α is 3.22, and with a mean phonon of 41 meV the length √(ħ/2mω) is 8.4 Å. The polaron is bound by 137 meV, and its mass is 2.9. With the band's anisotropy, the coupling adds to the polaron's mass, to first order, as α = 4.20 would in a round band. By direction and band, the masses run from about 0.60 to 8.1 or more, so one mass stands for them only roughly. The band is no ellipsoid, and by a rough estimate its warping could change the polaron's mass by a tenth to a fifth.", "Each band within 0.12 eV of an edge is calculated out to 0.4 Å⁻¹ from it, and interpolated smoothly between the calculated directions. The conductivity mass is from the carriers' mean squared speed in those bands, by Boltzmann's weights. Their kT is set to two fifths of the phonons' energy, so that a parabolic band's current would be carried at that energy.", "For the coupling and the range of masses, a band is taken as a parabola in each direction, which understates α and the polaron's mass where it flattens further out. Where it doesn't reach the phonons' energy, the parabola is fitted where it comes nearest to that, and is rough. In the coupling, a split-off band counts by its Boltzmann factor at 300 K, or is left out if it's over 0.04 eV away and flat in some direction. A polaron's mass is the conductivity mass times the factor that Feynman's whole solution gives for the ellipsoid that best fits its band.", "The remaining notes are on the crystal's structure and ground state.", "Another structure of this formula, one from the Materials Project in space group Pbcn, lies 63 meV per atom below the crystal."]}, "run_times": {"this_property": ["r²SCAN DFPT Γ-point phonons, permittivity and Born charges with their ground state (8 atoms, 135 k-points, further k-points of its own for the field's response): 34 s on 16 vCPUs (AMD EPYC).", "r²SCAN single point with band energies, 4 runs (8 atoms, 80 k-points): from 7 s (bands at 1 k-point) to 22 s (bands at 105 k-points) on 4 vCPUs (AMD EPYC), summing to 56 s.", "Together these used 13 vCPU-minutes."]}}